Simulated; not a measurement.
{"step": "SiOC(CH3)(CHC(CH3)(O))* → acac* + Si*", "abbreviations": {"acac": "acetylacetonate, C5H7O2"}, "face": "Rh(211)", "about": "Part of a network of reactions for the thermal atomic layer deposition of Rh on itself. The slab was cut from the crystal at rev-vdW-DF2's lattice (a = 3.811 Å), and is 8.4 Å thick, with its lowest 50% of atoms held. It has (111) terraces three atoms wide, between (100) steps. In rev-vdW-DF2's tests of this slab with Cl, CO and an adatom, a finer k-mesh than the energies' moved an energy of adsorption by up to 0.02 eV (1.3%), a wider cell (where the site was the same) by 0.006 eV (0.4%), and more held layers by 0.03 eV (1.7%), where the percentages are of those energies' mean size. The clean slab has no moment in rev-vdW-DF2, but r²SCAN+rVV10 has a magnetic state that is 2 meV an atom lower, which isn't used.", "method": "Plane-wave PAW DFT in our DFT code. rev-vdW-DF2 made the structures and vibrations, from starts that learned potentials proposed, and r²SCAN+rVV10, optB88-vdW and RPBE are single points on those structures. optB88-vdW is close kin to rev-vdW-DF2, so their agreement shows little, and RPBE has no dispersion, so it binds large fragments too weakly. A star marks what is adsorbed. Each fragment is alone in its cell on a clean face, where a film that grows is crowded and rough. Energies are electronic, with no zero-point energy unless they say so. The slab is Rh72, with its lowest 36 atoms held, in a cell of 1.07 nm² by 25 Å, with a dipole correction. Its k-mesh is 2×2 shifted for structures and 3×3 for energies, which are extrapolated from a Gaussian smearing of 0.2 eV. Each energy had a search for lower electronic states. rev-vdW-DF2's also tested for a magnet, and the other methods have spin only where it found one. Wavenumbers are with the slab held still, so by the reduced mass the stretch of a bond to one of its atoms is too low, by up to about half where that atom is much the lighter. Reactants and products are each at their lowest found, and apart, from runs that aren't among those timed here. Atoms count as bonded within 1.22 times the sum of their covalent radii plus 0.1 Å, and hollows of different stacking aren't told apart.", "search": "The learned potential PET-MAD began 18 scans and 40 guesses with the bonds half made, and refined the lowest, which it also tried at 24 other places. Another learned potential climbed from 32 copies of the lowest tops. DFT tried 3 of the lowest paths, and a lower one may exist. Moves between sites and conformers are taken to be faster than the step. One calculator jumped between all these structures, which is the likely cause of any warning on its trajectory's energy.", "known_errors": ["Against 15 barriers of small molecules on Ru, Rh, Ir and NiAl, derived from measurements (three are those of functionals that match molecular beams, one of them RPBE), the mean absolute error was 0.41 eV (46% of the mean size) in rev-vdW-DF2, 0.50 (55%) in r²SCAN+rVV10, 0.35 (39%) in optB88-vdW and 0.16 (18%) in RPBE. On average rev-vdW-DF2 put the 7 from the gas 0.56 eV (77%) too low, the 5 splittings on the surface 0.29 eV (31%) too low and the 3 recombinations 0.28 eV (22%) too high. In rev-vdW-DF2, 29 differences between them of over 0.2 eV (0.87 on average) were 58% off, and 86% had the right sign. So rev-vdW-DF2 missed our pass mark (0.2 eV and 25%, with differences under 50% off and 85% right in sign). RPBE met it. Trends between faces are barely tested. No measured case had a halogen, a precursor or a large ligand, or was on Mo or a silicide.", "A random 162 steps were searched again on PET-MAD alone, about three times as hard and from another seed. In rev-vdW-DF2 its top was over 0.1 eV lower (about 14% of a typical barrier) in 24, and that much higher in 11. Only 10 of the lower ones were converged saddles that lead to the products, and those were at most 0.5 eV lower.", "As a test of the program alone, VASP made r²SCAN+rVV10 single points on the same structures for 1099 steps of smaller fragments without spin. Its barriers differed from our DFT code's by a mean 0.004 eV (0.6% of their mean size), and by at most 0.03."], "outcome": "The top is a saddle that was converged on DFT's forces, with a negative curvature along its mode. DFT relaxations from its two sides gave the structures before and after it. Those could stop at 0.05 eV/Å, so either may be a shelf and no true minimum.", "top_above_the_reactants_eV": {"rev-vdW-DF2": 0.94, "r²SCAN+rVV10": 1.0, "optB88-vdW": 0.9, "RPBE": 0.93, "range": "0.10 eV, 11% of their mean size (0.10 eV without RPBE)"}, "reaction_energy_eV": {"rev-vdW-DF2": 0.32, "r²SCAN+rVV10": 0.37, "optB88-vdW": 0.28, "RPBE": 0.14, "range": "0.23 eV, 83% of their mean size (0.09 eV without RPBE)", "signs": "agree"}, "rates": {"about": "By transition-state theory, at kT/h over the highest in free energy of the top and the two sides, with no tunnelling, diffusion or count of equivalent paths. Where two fragments meet, a constant is per site, and is to be multiplied by both coverages. The adsorbate's atoms vibrate harmonically on a rigid slab, with imaginary modes and those under 50 cm⁻¹ raised to that, which understates the entropy of what is loosely bound.", "°C": [200, 300, 400], "forward": {"rev-vdW-DF2_zero_point_change_to_the_top_eV": -0.03, "rev-vdW-DF2_prefactor_over_the_top_at_300_°C_per_s": "1.8e+13", "log10_rate_constant_per_s": {"rev-vdW-DF2": [3.5, 5.3, 6.5], "r²SCAN+rVV10": [2.9, 4.7, 6.0], "optB88-vdW": [3.9, 5.6, 6.8], "RPBE": [3.6, 5.4, 6.6], "range": [1.0, 0.9, 0.8], "range_without_RPBE": [1.0, 0.9, 0.8]}}, "backward": {"rev-vdW-DF2_zero_point_change_to_the_top_eV": -0.01, "rev-vdW-DF2_prefactor_over_the_top_at_300_°C_per_s": "1.6e+12", "log10_rate_constant_per_s": {"rev-vdW-DF2": [5.7, 6.9, 7.7], "r²SCAN+rVV10": [5.7, 6.8, 7.6], "optB88-vdW": [5.8, 6.9, 7.7], "RPBE": [3.9, 5.4, 6.4], "range": [1.9, 1.5, 1.3], "range_without_RPBE": [0.1, 0.1, 0.1]}}}, "in_rev-vdW-DF2": {"apart": {"SiOC(CH3)(CHC(CH3)(O))*": "C to 1 Rh (×3); O to 1 Rh; Si to 5 Rh", "acac*": "O to 1 Rh (×2); C to 1 Rh (×2)", "Si*": "Si to 5 Rh"}, "along_the_path": {"before": {"eV_against_the_top_on_the_structures_mesh": -0.68, "parting_O14–Si15_Å": 1.69, "bonded": "C to 1 Rh (×3); O to 1 Rh; Si to 5 Rh"}, "top": {"eV_against_the_top_on_the_structures_mesh": 0.0, "parting_O14–Si15_Å": 2.91, "bonded": "C to 1 Rh (×3); O to 1 Rh (×2); Si to 5 Rh"}, "after": {"eV_against_the_top_on_the_structures_mesh": -0.56, "parting_O14–Si15_Å": 4.81, "bonded": "O to 1 Rh (×2); C to 1 Rh (×2); Si to 5 Rh"}}, "at_the_top": {"bonds_to_the_slab_Å": {"C5–Rh(s)": [2.38], "O6–Rh(s)": [2.03], "C7–Rh(s)": [2.14], "C9–Rh(s)": [2.51], "O14–Rh(s)": [2.22], "Si15–Rh(s)": [2.34, 2.35, 2.38, 2.39, 2.63]}, "own_bonds_Å": {"C1–C5": 1.5, "C5–O6": 1.32, "C5–C7": 1.44, "C7–C9": 1.45, "C9–C10": 1.51, "C9–O14": 1.3}, "bader_charge_e": 0.18, "bader_charges_e": {"C1": 0.02, "C5": 0.65, "O6": -1.04, "C7": -0.12, "C9": 0.71, "C10": -0.01, "O14": -1.07, "Si15": 0.79}, "work_function_eV": {"clean": 5.15, "with_it": 4.72}, "d_band_centre_of_the_bonded_atoms_when_clean_eV": -1.71, "largest_move_of_a_slab_atom_Å": 0.25, "wavenumbers_cm-1": "47i 64 72 99 129 170 177 198 221 257 269 291 291 328 372 419 480 501 568 587 774 810 891 965 977 989 993 1132 1238 1291 1300 1335 1341 1375 1405 1415 1416 1423 2904 2921 2951 2975 3017 3030 3063", "structure_Å": "C1 0.00 0.00 2.40; H2 -0.10 0.87 1.73; H3 1.01 -0.41 2.30; H4 -0.15 0.35 3.43; C5 -1.07 -1.01 2.08; O6 -2.30 -0.54 1.99; C7 -0.74 -2.42 2.16; H8 0.29 -2.67 2.43; C9 -1.65 -3.53 2.01; C10 -3.10 -3.46 2.43; H11 -3.46 -2.44 2.55; H12 -3.16 -3.98 3.41; H13 -3.74 -4.02 1.74; O14 -1.16 -4.70 1.74; Si15 -2.79 -6.73 0.43; Rh(s) -0.85 -2.20 0.03; Rh(s) -2.95 -0.52 0.07; Rh(s) -1.21 -4.83 -0.47; Rh(s) -1.49 -7.35 -1.41; Rh(s) -3.66 -5.56 -1.41; Rh(s) -5.07 -7.33 0.05; Rh(s) -2.97 -9.07 0.06"}}, "run_times": ["a search for a fragment's poses with the learned potential PET-MAD (87 atoms): 714 s on 16 vCPUs (Intel Xeon).", "a search for a step's saddles with the learned potential PET-MAD (87 atoms): 1,079 s on 16 vCPUs (AMD EPYC).", "rev-vdW-DF2 search for a saddle and its ends in our DFT code, with the learned potential PET-MAD choosing the steps (87 atoms): 1,878 s on 16 vCPUs (AMD EPYC).", "rev-vdW-DF2 relaxation of a slab in our DFT code (72 atoms): 34 s on 16 vCPUs (AMD EPYC).", "rev-vdW-DF2 single point on a slab in our DFT code, with a search for lower electronic states, 3 runs (72 to 87 atoms): 25 to 399 s each on 16 vCPUs (AMD EPYC).", "r²SCAN+rVV10 single point on a slab in our DFT code, with a search for lower electronic states, 2 runs (72 to 87 atoms): 122 to 204 s each on 16 vCPUs (AMD EPYC).", "optB88-vdW single point on a slab in our DFT code, with a search for lower electronic states, 2 runs (72 to 87 atoms): 38 to 214 s each on 16 vCPUs (AMD EPYC, Intel Xeon).", "RPBE single point on a slab in our DFT code, with a search for lower electronic states, 2 runs (72 to 87 atoms): 29 to 161 s each on 16 vCPUs (AMD EPYC, Intel Xeon).", "searches for saddles and their ends with a learned potential, and not DFT (87 atoms): 52 s on one shared H100.", "rev-vdW-DF2 force constants of an adsorbate by finite differences in our DFT code, 3 runs (87 atoms): 502 to 847 s each on 16 vCPUs (AMD EPYC, Intel Xeon)."]}